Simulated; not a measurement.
{"formula": "GdAl2Si2", "space_group": "P-3m1", "property": "Bader charges", "method": {"name": "r²SCAN, with Bader's analysis of the density", "program": "our DFT code", "known_error": "In our tests on over 100 crystals, our DFT code's and VASP's mean charges of an element differed by 0.01 e in the median, and by about 0.3 e at most, in perchlorates, where our DFT code's match a calculation with all the electrons."}, "notes": ["A Bader charge is not an oxidation state: in a salt it's usually smaller, and in an alloy it also counts how the atoms share the space.", "Our own script averages the atoms' charges, and gives any maximum of the density on a bond between two like atoms of a non-metal or metalloid to those atoms.", "Electrons between the atoms, as in an electride, count as an atom's unless the density has a maximum there.", "The remaining notes are on the crystal's structure and ground state.", "r²SCAN can choose the wrong magnetic order in a metal."], "caution": "The crystal's structure or ground state is in some doubt; see the notes after the results.", "structure": {"cell": {"a": 4.185, "c": 6.676}, "sites": [["Gd", "1a", 0, 0, 0], ["Al", "2d", "1/3", "2/3", 0.359], ["Si", "2d", "1/3", "2/3", 0.737]], "relaxed_in": "r²SCAN", "starting_structure": "a measured one from the Crystallography Open Database"}, "values": {"mean_charges_e": {"Gd": 1.48, "Al": 1.8, "Si": -2.55}, "mean_basin_volumes_Å3": {"Gd": 18.5, "Al": 8.4, "Si": 33.0}}, "ground_state": {"method": "r²SCAN", "program": "our DFT code", "energy_above_hull_meV_per_atom": 0, "magnetic_order": "ferromagnetic", "kind_of_order_is_decided_in_this_method": false}, "notes_on_the_results": {"notes": ["The remaining notes are on the crystal's structure and ground state.", "The magnetic order is undecided, since the lowest states are too close to rank with confidence."]}, "run_times": {"this_property": ["Our DFT code, r²SCAN single point with Bader charges (5 atoms, 1,152 k-points, spin-polarised): 50 s on 4 vCPUs (AMD EPYC)."]}}